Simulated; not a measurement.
{"reaction": "GeH3(OMe) → GeH3 + OMe", "what": "Loss of OMe from methoxygermane as a radical, in the gas", "ligands": {"OMe": "methoxo"}, "about": "Each species is calculated as one uncharged molecule in vacuum, in its lowest form found, whatever its form in a real solid, liquid or vapour. Molecules are chosen to fill series, and some have never been made.", "series": ["Loss of OMe from MH3(OMe) as a radical, in the gas", "Loss of X from GeH3X as a radical, in the gas", "Loss of OMe from Ge(OMe)Z3 as a radical, in the gas"], "method": {"program": "The DFT code, in Gaussian basis sets, with all electrons and scalar relativity (X2C).", "structures": "Shapes, conformers and spins were searched with the learned potential OrbMol-v2. The lowest few of each spin were then relaxed in PBE0-D3(BJ), which also gave the harmonic vibrations. That used x2c-TZVPPall on C and H, and the energies' basis on other atoms.", "energies": "Single points on those structures, each with a search for lower electronic states, in x2c-TZVPPall (quadruple zeta from K on) with added diffuse functions, and with no counterpoise correction. Open shells are unrestricted, and so is a singlet where that lowers it. Each species has the spin that is lowest in ωB97M-V, which is the main method. ωB97M(2) is a double hybrid.", "CCSD(T)": "On restricted Hartree–Fock orbitals, in x2c-TZVPPall, plus MP2's change on going to x2c-QZVPPall with added diffuse functions. Hf to Hg instead have cc-pwCVTZ-PP and cc-pwCVQZ-PP, with core potentials. The valence is correlated, with any shells just under it, and the rest is frozen. It isn't extrapolated to a complete basis.", "thermal_terms": "An ideal gas at 1 bar, of rigid rotors with PBE0-D3(BJ)'s unscaled harmonic vibrations. The entropy of modes under about 100 cm⁻¹ is damped by Grimme's formula. Only one conformer counts, so entropies and free energies of floppy molecules are rough. All the methods share these terms, and the spin–orbit shift.", "charges_and_bond_orders": "Intrinsic charges and spin populations come from the DFT code's own form of intrinsic atomic orbitals, and bond orders are Wiberg–Mayer indices in similar orbitals.", "spin_orbit_coupling": "Only degenerate radicals' first-order lowering is counted, from their PBE0 orbitals, or for a free atom from the DFT code's built-in PBE atom."}, "check_against_measurements": "This reaction counts as unchecked, as the check had too few cases like it. On 36 measured main-group bond enthalpies (nearly all to H, halogens or alkyls, and none of them to Ga or In), ωB97M-V is off by a mean of 10 kJ/mol (3.1%), and passes the marks that were set beforehand.", "check_of_the_search": "Of 139 random reactions that were searched again, with 2.5 times the effort and other random starts, 0 of 263 species and 2 of 32 saddles came out over 4 kJ/mol lower. The largest fall in a barrier was 41 kJ/mol (13%). The reaction enthalpies moved by a mean of 0.1 kJ/mol (0.04%). That leaves out 1 whose repeat hadn't ended.", "products_less_reactants": {"enthalpy_at_298_K_kJ_per_mol": {"ωB97M-V": 353.7, "PBE0-D3(BJ)": 340.8, "r²SCAN-D4": 334.5, "ωB97M(2)": 366.7, "CCSD(T)": 367.5}, "agreement": "The 5 values agree on its sign. They span 33 kJ/mol, or 9% of ωB97M-V's.", "its_parts_kJ_per_mol": {"ωB97M-V electronic energy": 372.3, "spin–orbit shift": -0.8, "PBE0-D3(BJ) zero-point energy": -22.7, "heating to 298 K": 4.9}, "PBE0-D3(BJ)_entropy_at_298_K_J_per_mol_K": 155, "ωB97M-V_Gibbs_energy_at_1_bar_kJ_per_mol": {"298 K": 307, "500 K": 275, "700 K": 244}, "D3(BJ)_dispersion's_part_of_PBE0's_value_kJ_per_mol": 5.3}, "the_broken_bond_in_PBE0-D3(BJ)": {"ligand": "OMe", "distances_Å": {"Ge–O": 1.776}, "bond_order": 0.79, "relaxed_force_constant_N_per_m": 381, "ligand's_intrinsic_charge_e": -0.44, "ligand's_Bader_charge_e": -0.64, "electronic_energy_to_part_the_unrelaxed_fragments_kJ_per_mol": 364, "their_relaxation_afterwards_kJ_per_mol": {"the rest": 0, "the ligand": -5}}, "ceilings_on_the_rate": {"method": "A rough ceiling, as no path was searched: the equilibrium constant, times the rate at which the two products would rejoin if every collision of hard spheres 5 Å across did so, and at most kT/h. A barrier to rejoining, a change of spin or the need to line up makes the real rate lower, perhaps by powers of ten. It's the forward rate alone, in the high-pressure limit, so a small molecule at a reactor's pressure can be far slower, and a surface far faster. The rates aren't checked against measurements, and an error of 10 kJ/mol changes one 8-fold at 300 °C. The methods share their entropies, whose error can be tenfold too, and isn't in the spread.", "200 °C": {"log10_of_the_rate_per_s": {"ωB97M-V": -21.0, "PBE0-D3(BJ)": -19.5, "r²SCAN-D4": -18.8, "ωB97M(2)": -22.4, "CCSD(T)": -22.5}, "spread_across_methods_in_powers_of_ten": 3.6, "in_ωB97M-V": {"set_by": "the products' parting", "ΔH_kJ_per_mol": 354, "log10_of_the_prefactor_of_exp(−ΔH/RT)_per_s": 18.1}}, "300 °C": {"log10_of_the_rate_per_s": {"ωB97M-V": -14.2, "PBE0-D3(BJ)": -13.0, "r²SCAN-D4": -12.4, "ωB97M(2)": -15.4, "CCSD(T)": -15.4}, "spread_across_methods_in_powers_of_ten": 3.0, "in_ωB97M-V": {"set_by": "the products' parting", "ΔH_kJ_per_mol": 353, "log10_of_the_prefactor_of_exp(−ΔH/RT)_per_s": 18.0}}, "400 °C": {"log10_of_the_rate_per_s": {"ωB97M-V": -9.4, "PBE0-D3(BJ)": -8.4, "r²SCAN-D4": -7.9, "ωB97M(2)": -10.4, "CCSD(T)": -10.5}, "spread_across_methods_in_powers_of_ten": 2.6, "in_ωB97M-V": {"set_by": "the products' parting", "ΔH_kJ_per_mol": 353, "log10_of_the_prefactor_of_exp(−ΔH/RT)_per_s": 17.9}}}, "species": [{"species": "GeH3(OMe)", "name": "methoxygermane", "formula": "CH6GeO", "spin": "singlet", "starts_relaxed": {"by the learned potential": 16, "by DFT, until clearly higher": 1}, "in_PBE0-D3(BJ)": {"bonds_to_the_centre": [{"ligand": "H", "count": 1, "distances_Å": {"Ge–H": 1.521}, "bond_order": 0.96, "relaxed_force_constant_N_per_m": 279, "ligand's_intrinsic_charge_e": -0.08}, {"ligand": "H", "count": 2, "distances_Å": {"Ge–H": 1.533}, "bond_order": 0.93, "relaxed_force_constant_N_per_m": 264, "ligand's_intrinsic_charge_e": -0.12}, {"ligand": "OMe", "count": 1, "distances_Å": {"Ge–O": 1.776}, "bond_order": 0.79, "relaxed_force_constant_N_per_m": 381, "ligand's_intrinsic_charge_e": -0.44}], "angles_degrees": {"H–Ge–H": [110, 112], "H–Ge–O": [105, 108, 109]}, "centre's_charge_e": {"intrinsic": 0.75, "Bader": 1.68}, "dipole_moment_D": 1.16, "highest_filled_level_eV": -7.77, "orbital_gap_eV": 7.54, "zero_point_energy_kJ_per_mol": 170.7, "entropy_at_298_K_J_per_mol_K": 308, "strongest_harmonic_infrared_bands_[cm⁻¹,km/mol]": [[666, 69], [850, 149], [1127, 154], [2130, 221], [2190, 98]], "atoms_Å": "Ge 0.000 0.000 0.000; H -1.181 -0.882 0.375; H 1.209 -0.237 0.912; H 0.412 -0.166 -1.467; C 0.330 2.701 -0.035; O -0.577 1.663 0.238; H 1.226 2.644 0.596; H 0.650 2.705 -1.085; H -0.170 3.650 0.170"}}, {"species": "GeH3", "name": "germanium trihydride", "formula": "H3Ge", "spin": "doublet", "⟨S²⟩_in_ωB97M-V": 0.751, "starts_relaxed": {"by the learned potential": 16, "by DFT, until clearly higher": 3}, "in_PBE0-D3(BJ)": {"bonds_to_the_centre": [{"ligand": "H", "count": 3, "distances_Å": {"Ge–H": 1.531}, "bond_order": 0.98, "relaxed_force_constant_N_per_m": 261, "ligand's_intrinsic_charge_e": -0.07}], "angles_degrees": {"H–Ge–H": [111]}, "centre's_charge_e": {"intrinsic": 0.21, "Bader": 0.98}, "centre's_intrinsic_spin_population": 0.97, "dipole_moment_D": 0.02, "highest_filled_level_eV": -6.28, "orbital_gap_eV": 3.5, "zero_point_energy_kJ_per_mol": 52.6, "entropy_at_298_K_J_per_mol_K": 230, "strongest_harmonic_infrared_bands_[cm⁻¹,km/mol]": [[697, 41], [858, 100], [2096, 14], [2142, 283]], "atoms_Å": "Ge 0.000 0.000 0.000; H -1.111 -0.764 -0.724; H 1.319 -0.076 -0.774; H -0.406 1.453 0.260"}}, {"species": "OMe", "name": "methoxyl radical", "formula": "CH3O", "smiles": "C[O]", "spin": "doublet", "⟨S²⟩_in_ωB97M-V": 0.754}], "run_times": ["search over shapes, conformers and spins, with the learned potential OrbMol-v2, 3 runs (4 to 9 atoms): 13 to 29 s each on 4 vCPUs (AMD EPYC, Intel Xeon).", "PBE0-D3(BJ) relaxations and vibrations, in the DFT code, 3 runs (4 to 9 atoms): 26 to 92 s each on 4 vCPUs (AMD EPYC).", "single points in four functionals, with PBE0's charges and bond orders, in the DFT code, 3 runs (4 to 9 atoms): 13 to 46 s each on 4 vCPUs (AMD EPYC).", "CCSD(T) in a triple-zeta basis, and MP2 in a quadruple-zeta one, in the DFT code (9 atoms): 23 s on 8 vCPUs (AMD EPYC).", "CCSD(T) in a triple-zeta basis, and MP2 in a quadruple-zeta one, in the DFT code, 2 runs (4 to 5 atoms): 5 to 16 s each on 4 vCPUs (AMD EPYC).", "PBE0-D3(BJ) single points of the two unrelaxed fragments, in the DFT code (4 atoms): 6 s on 4 vCPUs (AMD EPYC)."]}